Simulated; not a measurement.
{"formula": "Y2O3", "space_group": "C2/m", "property": "point defect", "of": {"defect": "S on O's site", "site": ["O", "2a", 0, 0, 0]}, "method": {"name": "DD-RSH-CAM supercell at one k-point, with the atoms held where r²SCAN left them after a search in PBEsol, and corrected for its size", "program": "VASP 6.6.1, with our DFT code for the band gap and the permittivities, and pydefect 0.10.1 for the correction", "known_error": "This sort of defect wasn't checked systematically, but donors' levels deeper than 0.1 eV were 0.4 eV from measured ones on average, and anion vacancies' 0.2 eV."}, "notes": ["No charge more positive than +4 was calculated, though it may reach one, so a level may be missing. An electron that might trap itself beside it wasn't sought. Only the nearest neighbours are listed, so longer bonds may be left out.", "The remaining notes are on the crystal's structure and ground state.", "A real form can lie above another if it is made at high pressure or temperature. DFT can also misrank two forms, as r²SCAN puts rutile above anatase, and hcp Co above bcc.", "The gap in r²SCAN is typically 20 to 30% too narrow, by our tests."], "caution": "Some of these results are doubtful; see the notes after them.", "structure": {"cell": {"a": 13.947, "b": 3.489, "c": 8.613, "beta": 100.2}, "sites": [["Y", "4i", 0.1353, 0, 0.4875], ["Y", "4i", 0.1906, 0, 0.137], ["Y", "4i", 0.4671, 0, 0.1866], ["O", "2a", 0, 0, 0], ["O", "4i", 0.0291, 0, 0.6569], ["O", "4i", 0.2934, 0, 0.3767], ["O", "4i", 0.3254, 0, 0.0302], ["O", "4i", 0.3724, 0, 0.7177]], "relaxed_in": "r²SCAN", "starting_structure": "a calculated one from the Materials Project"}, "values": {"host_band_gap_eV": 6.93, "stable_charges": [4, 0, -1, -2], "further_charges_may_be_stable": true, "transition_levels": [{"charges": "+4/0", "above_valence_band_eV": 1.94, "below_conduction_band_eV": 4.98}, {"charges": "0/-1", "above_valence_band_eV": 6.29, "below_conduction_band_eV": 0.63}, {"charges": "-1/-2", "above_valence_band_eV": 6.38, "below_conduction_band_eV": 0.54}]}, "ground_state": {"method": "r²SCAN", "program": "our DFT code", "energy_above_hull_meV_per_atom": 34, "magnetic_order": "none"}, "notes_on_the_results": {"notes": ["Charges from +4 to −2 were calculated, in a supercell of 75 atoms whose images lie 10.2 Å apart. There, at one mean-value k-point, away from Γ, VASP relaxed 28 defect structures with PBEsol, and then, with r²SCAN, the best at each charge that the defect held. A relaxation stops, often at its first step in the second functional, once it is predicted to gain under 4 meV more in the first or 8 meV in the second, and that gain is counted. One that runs out of steps may have up to 50 meV left. The size correction (after Kumagai and Oba) uses a static permittivity of 17 to 26 by axis. Of three sites it is on the one that is lowest at a charge of 0, by 1.17 and 1.97 eV in PBEsol. Its other charges were started only there, and on another site its levels may differ. Of the five sites that O has, only three were calculated.", "VASP then ran DD-RSH-CAM on eight of the defect's structures and on the perfect cell, with the atoms held. Those are the states that were stable in r²SCAN or might become so, and the hybrid hasn't tested any other charge. The valence-band top is the perfect cell's highest level, moved by r²SCAN's step from its k-point to the true top, and the gap of 6.9 eV is DD-RSH-CAM's by our DFT code. DD-RSH-CAM's share of exact exchange falls from 100% at short range to 25% at long range, which is the inverse of the crystal's electronic permittivity, and is half way between at 0.3 Å.", "As the Fermi level rises through the gap, the defect's charge goes from +4 to 0, then −1, then −2. (+4/0) lies 1.94 eV above the valence-band top and 4.98 eV below the conduction-band bottom. It takes more than one electron at once (negative U), and there the charge +3 lies 0.95 eV higher, +2 lies 0.26 eV higher and +1 lies 0.68 eV higher. (0/−1) lies 6.29 eV above the valence-band top and 0.63 eV below the conduction-band bottom. (−1/−2) lies 6.38 eV above the valence-band top and 0.54 eV below the conduction-band bottom.", "Counting from the valence-band top, the study from r²SCAN's energies, in HSE06's gap of 5.6 eV, has (+4/0) at 0.95 eV; (0/−1) at 5.35 eV; (−1/−2) at 5.44 eV. That puts (+4/0) 4.66 eV, (0/−1) 0.26 eV and (−1/−2) 0.17 eV below HSE06's conduction-band bottom.", "At a charge of 0, it has 6 Y at 2.68 to 2.73 Å and 8 O at 3.05 to 3.27 Å, where O had 6 Y at 2.47 to 2.71 Å and 8 O at 3.04 to 3.25 Å. At a charge of −1, with one unpaired electron and 63% of the atoms' spin on five Y, it has 6 Y at 2.67 to 2.74 Å and 6 O at 3.04 to 3.12 Å, where O had 6 Y at 2.47 to 2.71 Å and 6 O at 3.05 Å. At a charge of −2, it has 6 Y at 2.67 to 2.75 Å and 8 O at 3.04 to 3.25 Å, where O had 6 Y at 2.47 to 2.71 Å and 8 O at 3.04 to 3.25 Å. At a charge of +4, it has 2 O at 1.60 Å and 2 Y at 2.55 to 2.66 Å, where O had 6 Y at 2.47 to 2.71 Å (of which 4 Y are now 2.96 to 4.40 Å away), and lies 1.7 Å off the site, and one Y atom has moved 1.0 Å away from the defect's site.", "At a charge of +4, DD-RSH-CAM leaves a force of 1.5 eV/Å, net of any in the perfect cell, on an atom, so that state might gain up to some tenths of an eV by relaxing.", "The charge −1 is stable by only 0.04 eV, which is within this method's error, so it may not be stable at all. In our tests on nine oxides of Zn, Cd or main-group metals, DD-RSH-CAM's gap was always wider than the measured one, by 0.7 eV on average. So this gap may be too wide, and levels may lie nearer one edge or both than is given.", "The remaining notes are on the crystal's structure and ground state.", "The crystal lies 34 meV per atom above another structure of this formula, a measured one (COD 1513300) in space group Ia-3."]}, "run_times": {"this_property": ["Our DFT code, r²SCAN DFPT permittivity and Born charges with their ground state (15 atoms, 60 k-points, further k-points of its own for the field's response): 17 s on 4 vCPUs (AMD EPYC).", "Our DFT code, RPA@r²SCAN dielectric matrix at one q-point with its ground state (15 atoms, 3 k-points, 860 empty bands, 150 eV screening cutoff): 9 s on 16 vCPUs (AMD EPYC).", "Our DFT code, DD-RSH-CAM single point (15 atoms, 36 k-points): 32 s on 16 vCPUs (AMD EPYC).", "Our DFT code, DD-RSH-CAM's screened stand-in single point with band energies (15 atoms, 36 k-points, bands at 3 k-points): 73 s on 16 vCPUs (AMD EPYC).", "Our DFT code, r²SCAN single point (15 atoms, 60 k-points): 8 s on 4 vCPUs (AMD EPYC).", "Our DFT code, HSE06 single point with band energies (15 atoms, 36 k-points, bands at 3 k-points): 51 s on 16 vCPUs (AMD EPYC).", "Our DFT code, r²SCAN single point with band energies (15 atoms, 108 k-points, bands at 4 k-points): 9 s on 4 vCPUs (AMD EPYC).", "Our DFT code, r²SCAN DFPT Γ-point phonons, permittivity and Born charges with their ground state (15 atoms, 60 k-points, further k-points of its own for the field's response): 31 s on 16 vCPUs (Intel Xeon).", "pydefect, finite-size charge corrections, 43 runs: 2 to 8 s each on 4 vCPUs, summing to 1.9 min.", "Its runs, timed or not, include those on the perfect crystal, and the semilocal search for the defect's structures."]}}